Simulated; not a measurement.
{"formula": "CoNi3Ir2", "space_group": "Fddd", "property": "Mössbauer parameters", "of": {"nucleus": "193Ir"}, "method": {"name": "r²SCAN", "program": "dft", "known_error": "These runs use the DFT code's usual PAW data, as the ground state did."}, "notes": ["The hyperfine field rests on the calculated magnetic order, leaves out its orbital and dipolar parts, which can be as large, and isn't given as a value. It has hardly been tested at this nucleus, and may be several times off.", "Spin–orbit coupling is left out, which can move the gradients at and beside Ir. In our tests it moved some heavy elements' by next to nothing, and Bi's in Bi₂Se₃ by over half.", "The gradients are those of the magnetic state, whose order, uneven filling of the orbitals or slight distortion can give a site a gradient or an asymmetry that the structure's symmetry forbids.", "Where the asymmetry is near 1, the signs and Vzz's axis say little.", "The remaining notes are on the crystal's structure and ground state.", "r²SCAN puts the magnetic metals Cr, Fe and Co too low in energy beside many of their compounds, so one that has been made can seem unstable, most of all where that element is among its competing phases.", "r²SCAN can give a metal moments that are too large, or that the real one lacks, and can choose the wrong order."], "values": {"sites": {"Ir": {"isomer_shift_mm_per_s": 0.79, "quadrupole_splitting_mm_per_s": -0.39, "Vzz_1e21_V_per_m2": -2.29, "asymmetry": 0.82, "Vzz_axis": "at 90° to its shortest bond (to Ni)", "contact_hyperfine_field_T": null}}}, "structure": {"origin_choice": 2, "cell": {"a": 5.147, "b": 7.276, "c": 15.384}, "sites": [["Co", "8a", 0.125, 0.125, 0.125], ["Ni", "8b", 0.125, 0.125, 0.625], ["Ni", "16g", 0.125, 0.125, 0.4579], ["Ir", "16g", 0.125, 0.125, 0.2935]], "relaxed_in": "r²SCAN", "starting_structure": "a calculated one from the Alexandria database"}, "ground_state": {"method": "r²SCAN", "program": "dft", "energy_above_hull_meV_per_atom": 43, "magnetic_order": "ferromagnetic"}, "notes_on_the_results": {"notes": ["The parameters are for atoms at rest. Velocities are for the γ ray of 73 keV. The splitting has the sign of eQVzz, for the ground level's tabulated quadrupole moment Q of +751 mb (Stone, IAEA, INDC(NDS)-0833, 2021).", "At Ir the calculation gives a contact hyperfine field of −75.0 T, counted as positive along the crystal's net spin moment.", "By Löwdin's projections in the DFT code, Ir's d orbitals hold 8.05 electrons, and dxy + dx²−y² − (dxz + dyz)/2 − dz² is +0.09, with z along the axis of Vzz. These counts move charge from anions to cations, so they compare only between sites with like neighbours, and to about 0.03 electron. A positive imbalance makes Vzz more positive, but uneven p orbitals, which aren't counted, often outweigh it.", "The isomer shift is against Ir metal, from the density at the nucleus by a straight line that is fitted to the measured shifts of 7 sites. So few sites make the known error itself unsure, and five of them are complex ions, which we calculated in salts of our own choice."]}, "run_times": {"this_property": ["r²SCAN single point with electric field gradients (12 atoms, 1,296 k-points, spin-polarised): 76 s on 16 vCPUs (Intel Xeon).", "r²SCAN single point with electric field gradients on a coarser k-mesh as a check (12 atoms, 720 k-points, spin-polarised): 59 s on 16 vCPUs (Intel Xeon).", "r²SCAN single point (12 atoms, 720 k-points, spin-polarised): 81 s on 16 vCPUs (Intel Xeon).", "Together these used 58 vCPU-minutes."]}}